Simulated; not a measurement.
{"formula": "Ba3BiRuIrO9", "space_group": "Cc", "property": "effective masses", "method": {"name": "r²SCAN without spin–orbit coupling or phonons, as the bare bands' conductivity masses, averaged over each edge's carriers at 300 K", "program": "The DFT code and BoltzTraP2 26.3.1", "known_error": "We have no test on magnets or on bands as narrow as its electrons' and holes', whose masses depend strongly on the functional, and whose real carriers often hop as small polarons."}, "notes": ["A carrier's mass is the harmonic mean over directions.", "The distance to the next band is the least at one k-point, among the states within 0.1 eV of the edge.", "The masses are averaged over magnetic domains.", "Spin–orbit coupling on its heavy atoms can change the masses markedly.", "The moments are held in their order, which a real crystal may have lost at 300 K. Another order, even of nearly the same energy, can halve or double a heavy mass.", "Values are capped at 50 mₑ. A heavier mass is only rough, and the interpolation's noise can make it far too light.", "The remaining notes are on the crystal's structure and ground state.", "The magnetic orders were compared without spin–orbit coupling, which is strong on Ru, and can change which is lowest.", "r²SCAN can choose the wrong magnetic order, or give one to a crystal that really has none."], "caution": "Some of these results are doubtful; see the notes after them.", "values": {"electron_mass_mₑ": 21, "electron_masses_by_direction_mₑ": {"along b": 13, "along a": 17, "along c": "over 50"}, "electron_density_of_states_mass_mₑ": 11, "effective_density_of_conduction_states_at_300_K_per_cm3": 9.4e+20, "distance_to_the_next_conduction_band_of_its_spin_eV": 0.01, "hole_mass_mₑ": 6.9, "hole_masses_by_direction_mₑ": {"along b": 4.1, "normal to the bc plane": 5.7, "along c": "over 50"}, "hole_density_of_states_mass_mₑ": 7.9, "effective_density_of_valence_states_at_300_K_per_cm3": 5.6e+20, "distance_to_the_next_valence_band_of_its_spin_eV": 0.0}, "structure": {"cell": {"a": 5.957, "b": 10.276, "c": 14.764, "beta": 91.84}, "sites": [["Ba", "4a", 0, 0.0054, 0], ["Ba", "4a", 0.0025, 0.3323, 0.3447], ["Ba", "4a", 0.4892, 0.1651, 0.1525], ["Bi", "4a", 0.4943, 0.4992, 0.2481], ["Ru", "4a", 0.0117, 0.3349, 0.9165], ["Ir", "4a", 0.4823, 0.1657, 0.5851], ["O", "4a", 0.0329, 0.1764, 0.8482], ["O", "4a", 0.1915, 0.4062, 0.1798], ["O", "4a", 0.2254, 0.0921, 0.6513], ["O", "4a", 0.2325, 0.2607, 0.0105], ["O", "4a", 0.2635, 0.2401, 0.4894], ["O", "4a", 0.2613, 0.4087, 0.8544], ["O", "4a", 0.3032, 0.0908, 0.3295], ["O", "4a", 0.4608, 0.3273, 0.6594], ["O", "4a", 0.4993, 0.0081, 0.4999]], "relaxed_in": "r²SCAN", "starting_structure": "a calculated one from the Materials Project"}, "ground_state": {"method": "r²SCAN", "program": "dft", "energy_above_hull_meV_per_atom": 11, "magnetic_order": "antiferromagnetic"}, "notes_on_the_results": {"notes": ["Electrons: 13.4 mₑ along b, 17.0 along a and 100 along c, with a harmonic mean of 21.0. Their density-of-states mass, with all bands and valleys, is 11.2 mₑ. At the edge's own wavevector, the next band of its spin lies 0.11 eV higher. Among the states within 0.1 eV of the edge, that vertical distance falls to about 0.01 eV.", "Holes: 4.11 mₑ along b, 5.73 normal to the bc plane and 52 along c, with a harmonic mean of 6.86. Their density-of-states mass, with all bands and valleys, is 7.88 mₑ. At the edge's own wavevector, the next band of its spin lies 0.03 eV lower. Among the states within 0.1 eV of the edge, that vertical distance falls to zero.", "The gap of these bands, 0.39 eV, is well under HSE06's, 1.51, but HSE06 can overstate the gaps of such compounds, so either may be the nearer.", "The real crystal may be a metal, without these band edges.", "The magnetic cell is twice as large as the crystal's primitive cell. That folds the bands, so the next band can be the same one, brought from another wavevector.", "The remaining notes are on the crystal's structure and ground state.", "The ground state's band edges weren't searched for again with spin–orbit coupling, so its gap with that may be too wide.", "Without a U, the gap in r²SCAN of a compound with moments on an open d shell can be several times too narrow."]}, "run_times": {"this_property": ["r²SCAN single point with band energies, 7 runs (60 atoms, 48 k-points, spin-polarised): from 1.8 min (bands at 1 k-point) to 13 min (bands at 203 k-points) on 16 vCPUs (AMD EPYC), summing to 59 min.", "BoltzTraP2, band interpolation and Boltzmann transport (60 atoms, 32 bands, 217 irreducible k-points): 5 s on 4 vCPUs (Intel Xeon).", "Together these used 16 vCPU-hours."]}}